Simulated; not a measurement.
{"formula": "Y6GeP2Se3", "space_group": "C2/m", "property": "orbital make-up of the electronic states", "method": {"name": "r²SCAN, with Löwdin's projections of the states", "program": "our DFT code", "known_error": "In our tests on 61 crystals, our DFT code and VASP agreed within 0.05 eV on a centre and 1 point on a share nine times in ten, but another choice of orbitals often changes a share by 10 to 60% of itself, and typically moves a centre by 0.1 eV, or by 0.3 for an early metal's d and 0.7 for a metal's p."}, "notes": ["Our DFT code projects the states on free atoms' orbitals, made orthogonal by Löwdin's method, and our own script averages over energy, so counts and shares are approximate.", "A shell's centre is the mean energy of the middle 80% of its filled states, over all its element's atoms, and its marks are the means around their 10% and 90% points. Its count includes its share of the bonds, so a formally empty shell has one too.", "Energies are from the Fermi level, and states are counted down to −17 eV. A shell may have gaps between its marks, so its centre is a mean and needn't be a level. Weight in a distant band can pull a mark far out, and the centre too.", "Densities of states are of both spins, and are converged to about 5%, except beside narrow peaks and in dips. Those at the Fermi level are averaged over about 0.1 eV, so beside a steep edge they take in its tail.", "The rest of the states lies in shells that aren't named, such as most elements' outer s, or in no orbital, as between the atoms. Most metals' empty p shells aren't projected on, so their neighbours' counts and shares take in part of that weight.", "The d shell of Y is wide enough to take in part of the neighbours' states, so its weight in the filled states and at the Fermi level can be too high.", "These states are calculated without spin–orbit coupling, which would split Se 4p."], "structure": {"cell": {"a": 17.815, "b": 4.061, "c": 8.188, "beta": 103.89}, "sites": [["Y", "4i", 0.1633, 0, 0.095], ["Y", "4i", 0.1714, 0, 0.5722], ["Y", "4i", 0.496, 0, 0.7573], ["Ge", "2a", 0, 0, 0], ["P", "4i", 0.3325, 0, 0.6651], ["Se", "2c", 0, 0, 0.5], ["Se", "4i", 0.3327, 0, 0.1676]], "relaxed_in": "r²SCAN", "starting_structure": "a calculated one from the Alexandria database"}, "values": {"filled_shells": {"Y 4d": {"electrons_per_atom": 2.0, "centre_eV": null, "lower_mark_eV": null, "upper_mark_eV": -0.7}, "Ge 4s": {"electrons_per_atom": 1.3, "centre_eV": -8.44, "lower_mark_eV": -8.7, "upper_mark_eV": -7.3}, "Ge 4p": {"electrons_per_atom": 3.3, "centre_eV": -1.91, "lower_mark_eV": -3.5, "upper_mark_eV": -1.2}, "P 3p": {"electrons_per_atom": 4.0, "centre_eV": -3.33, "lower_mark_eV": -4.5, "upper_mark_eV": -2.6}, "Se 4p": {"electrons_per_atom": 4.7, "centre_eV": -4.65, "lower_mark_eV": -5.6, "upper_mark_eV": -3.4}}, "states_at_the_fermi_level_per_eV_per_atom": 0.29, "mean_states_per_eV_per_atom_in_ranges_from_the_fermi_level": {"−1.5 to 0 eV": 0.16, "−0.3 to 0 eV": 0.25, "0 to 0.3 eV": 0.31, "0 to 1.5 eV": 0.43}, "shares_at_the_fermi_level_percent": {"Y 4d": 82, "Se 4p": 6, "Ge 4p": 4, "P 3p": 3, "the rest": 5}, "states_at_the_fermi_level_per_eV_per_atom_of_its_element": {"Y 4d": 0.48, "Ge 4s": 0.002, "Ge 4p": 0.13, "P 3p": 0.061, "Se 4p": 0.068}}, "ground_state": {"method": "r²SCAN", "program": "our DFT code", "energy_above_hull_meV_per_atom": 1, "magnetic_order": "none"}, "notes_on_the_results": {"notes": ["Part of Y 4d lies far down, among the s bands, which pull its lower mark down to −9.4 eV, and can pull its centre too, which comes out at −3.53 eV, so neither is given as a value.", "Within 1.5 eV of the Fermi level the density of states, per eV and atom and averaged over about 0.1 eV, is highest (0.67) at the upper end of that range. Within 1.5 eV of the Fermi level it is lowest (0.093) at −0.90 eV."]}, "run_times": {"this_property": ["Our DFT code, r²SCAN single point with density of states (12 atoms, 405 k-points, 2,601-point k-mesh for the density of states): 98 s on 16 vCPUs (AMD EPYC)."]}}